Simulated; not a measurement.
{"formula": "SrZnO2", "space_group": "Pna2_1", "property": "second-order optical susceptibility", "method": {"name": "r²SCAN perturbation theory to third order, for the electrons at low frequency with the ions held", "program": "The DFT code, with our own scripts for the figures over directions", "known_error": "In our tests on 17 crystals with gaps over 1.5 eV in r²SCAN, a main entry was typically 15% from the one measured with infrared light and at worst 3 times it, in NaNO₂, and small entries were far rougher."}, "notes": ["The response has local fields but no excitons, and keeps r²SCAN's own gap, which is about 2.5 eV on its k-mesh, though a mesh can miss the band edges.", "d is half of χ⁽²⁾, in Voigt's notation with x, y and z along a, b and c. Symmetry, and Kleinman's at low frequency, gives the entries that aren't listed, and all change sign in the inverted crystal.", "A powder's d is Kurtz and Perry's root mean square over orientations, which ignores phase matching. The largest d is a size, without its sign.", "Miller's ratio is the powder's d over the cube of the mean linear susceptibility.", "r²SCAN can make the gap of an oxide of Zn far too narrow and the electrons' response too large, as in our tests it made ZnO's d₃₃ three times what Zu et al. (arXiv:2304.14532) measured.", "The remaining notes are on the crystal's structure and ground state.", "The gap of an oxide of Zn, Cd, In or tetravalent Sn in r²SCAN is often half the real one."], "values": {"powder_d_pm_per_V": 1.6, "largest_d_with_pump_and_harmonic_polarised_alike_pm_per_V": 2.13, "light_polarised_for_that_d": "at θ = 55° from z and φ = 0° from x", "d_pm_per_V": {"d31": -1.85, "d32": -1.39, "d33": 0.05}, "refractive_indices_for_light_polarised": {"along a": 1.934, "along b": 1.882, "along c": 1.877}, "miller_ratio_pm_per_V": 0.091}, "structure": {"cell": {"a": 6.274, "b": 7.218, "c": 5.542}, "sites": [["Sr", "4a", 0.1265, 0.1138, 0], ["Zn", "4a", 0.0728, 0.6309, 0.013], ["O", "4a", 0.0185, 0.5996, 0.3608], ["O", "4a", 0.1132, 0.1506, 0.4434]], "relaxed_in": "r²SCAN", "starting_structure": "a calculated one from the Alexandria database"}, "ground_state": {"method": "r²SCAN", "program": "dft", "energy_above_hull_meV_per_atom": 87, "magnetic_order": "none"}, "notes_on_the_results": {"notes": ["The remaining notes are on the crystal's structure and ground state.", "The crystal lies 87 meV per atom above another structure of this formula, a measured one (COD 1540012) in space group Pnma."]}, "run_times": {"this_property": ["r²SCAN DFPT Raman tensors and χ⁽²⁾ with their ground state (16 atoms, 4×4×4 k-mesh, 100-point k-mesh for the density and further k-points of its own for the field's response): 3.0 min on 16 vCPUs (AMD EPYC)."]}}